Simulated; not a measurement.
{"formula": "Tm2OS2", "space_group": "P2_1/c", "property": "electronic permittivity and Born charges", "method": {"name": "HSE06 perturbation theory, with the ions held, on the structure from r²SCAN", "program": "our DFT code", "known_error": "In our tests of HSE06 on 19 crystals without moments, the electronic permittivity was typically 2% from the measured one, and at worst 35% too low, but no tested crystal had 4f in the core."}, "notes": ["The indices and the reflectance, at normal incidence, hold well below the gap and above the vibrations, and the polarisability is by Clausius and Mossotti's relation. A single permittivity is a mean over directions, and the single index and the reflectance follow from the mean electronic permittivity. The principal indices are listed lowest first, and the birefringence is their spread.", "Tensors have x along a and y in the plane of a and b, and a Born tensor is that of the atom at its site's listed position, with a row for each direction of the field. An element's sites are numbered in the structure's order.", "The structure's stability wasn't tested in HSE06.", "The remaining notes are on the crystal's structure and ground state.", "Tm is calculated as trivalent, with its 4f electrons held in the core, so their moment and levels are left out. Its PAW file is pslibrary's, regenerated with an added f projector that was set by agreement with VASP.", "Tm's empty 4f level may really lie below the conduction band, and narrow the gap.", "The gap in r²SCAN is usually too narrow, unless a real 4f level lies inside it."], "caution": "Some of these results are doubtful; see the notes after them.", "structure": {"cell": {"a": 8.144, "b": 6.757, "c": 6.757, "beta": 99.61}, "sites": [["Tm", "4e", 0.0748, 0.1462, 0.3248], ["Tm", "4e", 0.3605, 0.5532, 0.2502], ["O", "4e", 0.1162, 0.0869, 0.65], ["S", "4e", 0.1813, 0.6309, 0.5802], ["S", "4e", 0.4246, 0.2226, 0.4693]], "relaxed_in": "r²SCAN", "starting_structure": "a calculated one from the Materials Project"}, "values": {"electronic_permittivity": 5.51, "refractive_index": 2.35, "principal_refractive_indices": [2.299, 2.366, 2.378], "birefringence": 0.08, "reflectance_below_the_gap": 0.162, "electronic_polarisability_Å3_per_formula_unit": 13.1, "electronic_permittivity_tensor": [[5.49, 0, -0.19], [0, 5.6, 0], [-0.19, 0, 5.45]], "born_charges_e": [{"site": "Tm1", "mean": 3.91, "tensor": [[3.99, 0.12, -0.24], [0.08, 3.81, 0.02], [-0.11, 0.03, 3.92]]}, {"site": "Tm2", "mean": 3.78, "tensor": [[3.71, -0.07, -0.1], [0.1, 4.05, -0.01], [-0.12, -0.11, 3.59]]}, {"site": "O", "mean": -2.86, "tensor": [[-2.95, 0.16, 0.07], [0.18, -2.87, 0.14], [-0.04, 0.12, -2.76]]}, {"site": "S1", "mean": -2.45, "tensor": [[-2.51, -0.18, 0.36], [-0.17, -2.39, -0.18], [0.27, -0.16, -2.45]]}, {"site": "S2", "mean": -2.38, "tensor": [[-2.24, -0.22, -0.1], [-0.12, -2.6, 0.18], [0, 0.34, -2.3]]}]}, "ground_state": {"method": "r²SCAN", "program": "our DFT code", "energy_above_hull_meV_per_atom": 19, "magnetic_order_without_4f_moments": "none"}, "notes_on_the_results": {"notes": ["The field's k-mesh was a little too coarse. So HSE06's response is corrected by two thirds of the change that r²SCAN shows from that mesh to a converged one, since HSE06's electronic permittivity changed by about that share in our tests. Uncorrected, the mean electronic permittivity is 5.34."]}, "run_times": {"this_property": ["Our DFT code, HSE06 single point (20 atoms, 8 k-points): 55 s on 16 vCPUs (Intel Xeon).", "Our DFT code, HSE06 DFPT permittivity and Born charges with their ground state (20 atoms, 8 k-points): 6.7 min on 16 vCPUs (Intel Xeon).", "Our DFT code, r²SCAN DFPT permittivity and Born charges with their ground state, 2 runs (20 atoms): 61 s (8 k-points) and 3.2 min (30 k-points, 96-point k-mesh for the field's response in a reduced basis) on 16 vCPUs.", "Together these used 3.1 vCPU-hours."]}}